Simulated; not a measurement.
{"formula": "Li2PbGeCl6", "space_group": "R3", "property": "spin–orbit splittings at the band edges", "method": {"name": "r²SCAN with spin–orbit coupling", "program": "dft", "known_error": "In our tests on 11 semiconductors with no atom heavier than tellurium, r²SCAN's split-off energies were typically 5% under the measured ones (in Carrier and Wei, arXiv:cond-mat/0403409), while its gaps are usually too narrow, and its spin splittings have had only one test against measurement (Sakano et al., arXiv:1205.3005)."}, "notes": ["The bands, and so the gap, were made self-consistent with spin–orbit coupling, with no atom moved.", "Coordinates of k are in the reciprocal axes of the conventional cell.", "The remaining notes are on the crystal's structure and ground state.", "Without spin–orbit coupling, the gap in r²SCAN+rVV10 of a halide of Tl or Pb is typically about 10% too narrow.", "With spin–orbit coupling a gap in r²SCAN+rVV10 is usually too narrow, so it needn't be nearer the real one than the gap without."], "structure": {"cell": {"a": 6.799, "c": 17.704}, "sites": [["Li", "3a", 0, 0, 0], ["Li", "3a", 0, 0, 0.4803], ["Pb", "3a", 0, 0, 0.1933], ["Ge", "3a", 0, 0, 0.6744], ["Cl", "9b", 0.0102, 0.3996, 0.7535], ["Cl", "9b", 0.016, 0.5896, 0.256]], "relaxed_in": "r²SCAN+rVV10", "starting_structure": "a calculated one from the Alexandria database"}, "values": {"r²SCAN_gap_without_the_coupling_eV": 4.09, "r²SCAN_gap_with_the_coupling_eV": 3.5, "valence_top_at": "near k = (0.03, 0.08, 0.03)", "conduction_bottom_at": "near k = (0.51, −0.36, 0.85)", "valence_spin_splitting_meV": 15, "valence_spin_splitting_coefficient_α_eV_Å": 0.09, "conduction_spin_splitting_meV": 210, "conduction_spin_splitting_coefficient_α_eV_Å": 0.79}, "ground_state": {"method": "r²SCAN+rVV10", "program": "dft", "energy_above_hull_meV_per_atom": 42, "magnetic_order": "none"}, "notes_on_the_results": {"notes": ["Without the coupling, the conduction edge at the zone-boundary point k = (0, 0.5, 1) has three levels within 653 meV. With it, the second pair of levels there lies 910 meV higher than the first, and the third 1.30 eV higher. The closest fit to one threefold level has a split-off energy of 991 meV. That doesn't count as a value, since levels so far apart may be unrelated, and fit by chance.", "Without the coupling, the valence edge isn't a threefold level that lies clear of the other bands, so it gets no split-off energy.", "Spins at the valence edge: the band's two branches lie 15 meV apart. The edge lies 0.107 Å⁻¹ from Γ, where time reversal makes them meet, and 4.8 meV higher than the band there. Near Γ they part by 2αk, with a linear coefficient α of 0.09 eV Å across [0 0 1] and next to nothing along it. The spins mix Rashba's pattern with a radial one. Their component along any one axis makes up at most 49% of their squared length, with each direction of k weighted by its splitting squared. Rashba's pattern makes up 78% of the spins' squared length, with the same weights.", "Spins at the conduction edge: the band's two branches lie 211 meV apart. The edge lies 0.165 Å⁻¹ from the zone-boundary point k = (0, 0.5, 1), where time reversal makes them meet, and 70 meV lower than the band there. Near that point they part by 2αk, with a linear coefficient α of 0.79 eV Å roughly along [3 1 0], 0.16 roughly along [1 3 0], and next to nothing at right angles to both. The spins keep mostly to one axis, roughly along [3 1 1]. Their component along it makes up 94% of their squared length, with each direction of k weighted by its splitting squared. The points that are equivalent to it, or nearly, have other axes, and over them all the share is 38%. Rashba's pattern makes up 14% of the spins' squared length, with the same weights."]}, "run_times": {"this_property": ["r²SCAN single point, 2 runs (10 atoms): 12 s (50 k-points) and 17 s (196 k-points) on 4 vCPUs (Intel Xeon).", "r²SCAN single point with band energies, 3 runs (10 atoms, 50 k-points): from 16 s (bands at 15 k-points) to 18 s (bands at 25 k-points) on 4 vCPUs (Intel Xeon), summing to 51 s.", "r²SCAN+SOC single point with band energies (10 atoms, 50 k-points, with a search for the band edges over many further k-points): 25 s on 16 vCPUs (Intel Xeon).", "Together these used 12 vCPU-minutes."]}}